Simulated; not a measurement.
{"property": "capture of carriers at a defect's level", "host": "monoclinic HfO₂", "formula": "HfO2", "space_group": "P2_1/c", "defect": "an interstitial N next to an interstitial N", "symbol": "N_i–N_i", "level": "(+3/+2)", "series": ["Capture at the levels of N_i–N_i in monoclinic HfO₂", "Capture at the (+3/+2) level of N_i in monoclinic HfO₂, alone and with a neighbouring defect"], "method": "Every value is calculated by DFT, and not measured, in our plane-wave PAW DFT code. Each is under its method's name: the screened hybrid HSE06; DD-r²SCAN, which is r²SCAN with a share of 1/ε∞ = 0.22 of unscreened exact exchange; the middle-range hybrid HISS; or plain r²SCAN, whose gap is too narrow. The cell has 144 sites, on r²SCAN's lattice, with one mean-value k-point and smooth cutoffs centred on 510 eV (HSE06 and HISS) and 540 eV (DD-r²SCAN and r²SCAN). Each charge's start came from a search of many sites, shapes and spins in r²SCAN and HSE06, on an earlier build. HSE06 relaxed those starts. To find two states that a downhill path joins, one charge's structure is then given the other charge and relaxed. Each method relaxed both states at those spins, and followed each along the line through the minima, with closed shells kept unpolarised. Lower electronic states were searched for at both minima's structures, and not at the other points. The points take a looser SCF tolerance than the default, which moved a test's energy by under 0.2 meV. Where the carrier leaves its orbital on the defect, the difference of the two curves is extended as a straight line. Levels have Kumagai and Oba's correction (Phys. Rev. B 89, 195205), and count from that method's own band edges. The ions beyond the cell are added, as a second vibration that a point charge displaces, to the relaxation energies, Huang–Rhys factors, light, barriers and cross-sections. Cross-sections follow Alkauskas, Yan and Van de Walle (Phys. Rev. B 90, 075202), on each method's anharmonic curves. All take HSE06's electron–phonon coupling with the bands within 26 meV of the edge, uncorrected for the cell's charge, and a point charge's Sommerfeld factor at HSE06's harmonic mean mass. That analysis is by our own code. There is no spin–orbit coupling, dispersion term, vibrational entropy or narrowing of the gap by vibrations.", "lab_check": {"result": "This kind missed most of the marks that were set before it was compared with measurements. Only its levels passed. The figures are HSE06's, mostly for Si, Ge and GaN, and no gate oxide or silicon nitride was checked.", "levels": "Passed in HSE06 and DD-r²SCAN, and missed in the other two. 55 of 57 were found, and missed by 0.13 eV on average (10% of the gap), and by up to 0.67. DD-r²SCAN's missed by 0.13, HISS's by 0.18 and r²SCAN's by 0.28. Differences within a host missed by 0.14 eV, which is 90% of their mean size, though those over 0.2 eV had the right sign in 93% of pairs. The only three in oxides (Ga₂O₃ and ZnO) were all about 0.4 eV too shallow (34 to 71% of their depth). HSE06's gaps of GaN and AlN are 8% too narrow, and the other hybrids' 5 to 16% too wide. Oxides' gaps may be further off.", "relaxation_energies": "Missed. 20 were too large by 0.17 eV on average (53% of the measured mean), as an offset and not a factor, and the other hybrids' were larger still. In GaN about 0.07 eV of that comes from how the measured ones are defined. Changes within a host were good to 28%, and those over 0.1 eV had the right sign in 96% of pairs. Ten phonon energies were 37% too low, largely as they leave out the ions beyond the cell.", "light": "Missed. All 16 energies were too low, by 0.45 eV on average (17%; DD-r²SCAN's missed by 12% and HISS's by 11%) and by up to 1.3 in ZnO, though changes over 0.2 eV within a host all had the right sign. Ten widths in GaN were within 11% on average, but their order was unreliable.", "cross_sections": "Missed badly. 30 of 44 got a value. The 16 that release under three times their relaxation energy were off by a median factor of 10, and by up to 10⁵. The other 14 were off by a median factor of about 6,000, and by up to 10¹⁰ or more, nearly all too low, as were all 7 at attractive centres.", "barriers": "Missed. The cross-sections' own had a value for only 11, which missed by 0.02 eV on average, or as much as their size. Of the 16 classical barriers on the curves, 8 were under 0.1 eV, and the rest were 0.12 to 2.3 eV. So a high barrier or a small cross-section here doesn't show that the real capture is slow."}, "known_error": "A random sample, of 69 levels of 25 defects, was repeated in HSE06 in a cell about twice as large, at one k-point. In gaps over 2 eV the levels moved by 0.3% of the gap on average, the relaxation energies by 1.5% of their mean and the barriers by 5% of theirs. In narrower gaps those were 1.3%, 7% and 27%, the last mostly in a few cases. Cross-sections typically moved under twofold, but at worst by over 10⁵ (in Ge). By the later, fuller set of those repeats, about one in nine distances between the minima, and one in seven Huang–Rhys factors, moved by 10% or more. Searching 26 crossings in all coordinates changed their barriers by about 20% of their mean, and lowered 5 by over 0.1 eV. In a small cell, VASP's HSE06 repeated 172 sums of the two relaxation energies to 0.3% of their mean in the wider gaps, and to 0.5% in the narrower. In one more it ended in another electronic state, and was 55% higher. A barrier that rests on an extended curve is rough. Searching 61 defects again, with three times the random moves, found a lower state at 7 of their 183 stable charges (4%).", "definitions": "Q is the mass-weighted distance along the straight line from the higher charge's minimum (x = 0) to the lower's (x = 1). A charge's relaxation energy is its energy at the other's structure above its own minimum. Its phonon energy is from the cell's curvature along Q about that minimum, and its Huang–Rhys factor counts the phonons in its relaxation. A barrier on the curves is the least classical energy at which the two states meet, with the carrier at its band's edge. Tunnelling or a crossing off the line can make a real activation energy far lower, and a repulsive centre's field adds to it. Marcus's is (released − λ)²/4λ, for the mean relaxation energy λ, where the two are within twofold. A capture is inverted if it releases more than the final charge's relaxation energy. Light's energies are vertical ones, between the level and that band's edge. They're given where they lie in the gap and both charges keep the carrier on the defect, and don't show that it glows. A width is at half height, for a Gaussian. It takes one vibration along the line for all those in the cell, and so is narrower than they would give wherever soft and stiff ones both take part. A cross-section is for direct capture by many phonons alone, into one final structure, and is the coefficient over √(3kT/m), with the density-of-states mass. It leaves out capture through excited or hydrogen-like states, other vibrations, Auger capture and light, so a real one can be far larger. The carrier is taken to be in its band, though many oxides trap holes by themselves. A host's atom between the sites, with an empty site beside it, has sometimes just swung aside by about 1 Å, with its bonds whole. A small v is a vacancy.", "notes_with_values_in_HSE06_unless_they_name_another_method": ["In this host HSE06 traps a hole with no defect, about 0.11 eV from its band's edge. So a defect binds one only by as much as its level is deeper than that.", "Some of these results are doubtful; see the notes after them."], "band_gap_eV": {"HSE06": 5.72, "DD-r²SCAN": 6.58, "HISS": 6.58, "r²SCAN": 4.59}, "level_above_valence_band_eV": {"HSE06": 0.3, "DD-r²SCAN": 0.78, "HISS": 0.8, "r²SCAN": -0.3}, "distance_between_the_minima_u½Å": {"HSE06": 3.57, "DD-r²SCAN": 3.7, "HISS": 3.79, "r²SCAN": 2.9}, "longest_move_of_an_atom_Å": {"HSE06": 0.17, "DD-r²SCAN": 0.17, "HISS": 0.18, "r²SCAN": 0.15}, "part_of_each_relaxation_energy_from_ions_beyond_the_cell_eV": 0.28, "states": [{"charge": 3, "net_spin_μB": 1, "structure_in_HSE06": "One N lies between the sites, with 1 N at 1.22 Å, 1 O at 1.32 Å and 2 Hf at 2.30 to 2.85 Å. One N lies 0.91 Å from a 3-fold site of O, with 1 N at 1.22 Å, 1 O at 1.29 Å and 2 Hf at 2.14 to 2.76 Å. Those two atoms are 1.22 Å apart. Of the host's other atoms, these have drawn apart: Hf–O from 2.04 to 2.67 Å.", "relaxation_is_a_rough_one_from_an_extended_curve_in": "HSE06, DD-r²SCAN and r²SCAN", "relaxation_energy_eV": {"HSE06": 1.04, "DD-r²SCAN": 1.21, "HISS": 1.32, "r²SCAN": 0.79}, "phonon_energy_meV": {"HSE06": 24, "DD-r²SCAN": 25, "HISS": 25, "r²SCAN": 20}, "Huang_Rhys_factor": {"HSE06": 35.0, "DD-r²SCAN": 41.0, "HISS": 45.0, "r²SCAN": 28.0}}, {"charge": 2, "net_spin_μB": 0, "structure_in_HSE06": "One N lies between the sites, with 1 N at 1.21 Å, 1 O at 1.33 Å and 2 Hf at 2.30 to 2.82 Å. One N lies 0.85 Å from a 3-fold site of O, with 1 N at 1.21 Å, 1 O at 1.29 Å and 4 Hf at 2.13 to 2.94 Å. Those two atoms are 1.21 Å apart. Of the host's other atoms, these have drawn apart: Hf–O from 2.04 to 2.72 Å.", "relaxation_energy_eV": {"HSE06": 1.24, "DD-r²SCAN": 1.31, "HISS": 1.39, "r²SCAN": 0.94}, "phonon_energy_meV": {"HSE06": 26, "DD-r²SCAN": 26, "HISS": 26, "r²SCAN": 26}, "Huang_Rhys_factor": {"HSE06": 41.0, "DD-r²SCAN": 44.0, "HISS": 46.0, "r²SCAN": 29.0}}], "electron_capture": {"reaction": "N_i–N_i(+3) + e⁻ → N_i–N_i(+2)", "centre": "attractive", "energy_released_eV": {"HSE06": 5.42, "DD-r²SCAN": 5.8, "HISS": 5.78, "r²SCAN": 4.89}, "barrier_on_the_curves_eV": {"HSE06": "over 2.5", "DD-r²SCAN": "over 2.5", "HISS": "over 2.5", "r²SCAN": "over 2.5"}, "Marcus's_barrier_eV": {"HSE06": "over 2.5", "DD-r²SCAN": "over 2.5", "HISS": "over 2.5", "r²SCAN": "over 2.5"}, "emitted_light_eV": {"HSE06": 4.19, "DD-r²SCAN": 4.48, "HISS": 4.39, "r²SCAN": 3.95}, "its_width_at_0_K_eV": {"HSE06": 0.51, "DD-r²SCAN": 0.52, "HISS": 0.53, "r²SCAN": 0.49}, "doubts_on_the_cross_section": "In HSE06 the capture releases over three times its relaxation energy, where one vibration gives far too little, and other routes usually take over. An attractive centre often captures much faster through its hydrogen-like states.", "direct_multiphonon_cross_section_at_300_K_cm²": {"HSE06": "under 1e-24", "DD-r²SCAN": "under 1e-24", "HISS": "under 1e-24", "r²SCAN": "under 1e-24"}, "in_HSE06": {"coupling_eV_per_u½Å": 0.0043, "coupling_taken_at": "N_i–N_i(+3)", "Sommerfeld_factor_at_300_K": 31.0}}, "hole_capture": {"reaction": "N_i–N_i(+2) + h⁺ → N_i–N_i(+3)", "centre": "repulsive", "energy_released_eV": {"HSE06": 0.3, "DD-r²SCAN": 0.78, "HISS": 0.8, "r²SCAN": -0.3}, "barrier_rests_on_an_extended_curve_in": "DD-r²SCAN and r²SCAN", "barrier_on_the_curves_eV": {"DD-r²SCAN": 0.04, "HISS": 0.06}, "Marcus's_barrier_eV": {"HSE06": 0.16, "DD-r²SCAN": 0.05, "HISS": 0.06, "r²SCAN": 0.39}, "absorbed_light_that_frees_the_carrier_eV": {"HSE06": 1.53, "DD-r²SCAN": 2.1, "HISS": 2.18, "r²SCAN": 0.63}, "doubts_on_the_cross_section": "A point charge overstates the repulsion of so heavy or weakly screened a carrier.", "direct_multiphonon_cross_section_at_300_K_cm²": {"HSE06": 9.5e-22, "DD-r²SCAN": 8.6e-20, "HISS": 4.4e-20, "r²SCAN": "under 1e-24"}, "its_range_among_the_hybrids_in_decades": 2.0, "in_HSE06": {"coupling_eV_per_u½Å": 0.035, "coupling_taken_at": "N_i–N_i(+3)", "Sommerfeld_factor_at_300_K": 6.9e-06, "coefficient_at_300_K_cm³_per_s": 6.3e-15, "cross_section_cm²": {"150 K": 1.1e-24, "450 K": 2.1e-20}, "its_activation_energy_near_300_K_eV": 0.22}}, "agreement_between_methods": {"the_level_lies": {"in the gap's lower half": "HSE06, DD-r²SCAN and HISS", "outside the gap": "r²SCAN"}, "the_lower_barrier_on_the_curves_is": {"the hole's": "HSE06, DD-r²SCAN, HISS and r²SCAN"}, "the_electron's_capture_is": {"inverted": "HSE06, DD-r²SCAN, HISS and r²SCAN"}, "the_hole's_capture_is": {"not inverted": "HSE06, DD-r²SCAN, HISS and r²SCAN"}, "range_of_λ_among_the_hybrids_as_percent_of_its_mean": 17}, "atoms_in_HSE06": {"orbital_that_takes_the_carrier": "By Löwdin's projections at x = 0.5 and one k-point, which can make like atoms differ, it has 61% on O3 (mostly p), 9% on O11 (mostly p) and 5% on O9 (mostly p), and 3% on the half of the atoms that is furthest from the defect.", "bonds_and_near_distances_that_change_most_Å_from_+3_to_+2": ["Hf2–O3 2.204 → 2.079", "Hf4–O3 2.148 → 2.031", "O12–Hf4 2.086 → 2.192", "Hf2–O10 2.111 → 2.213", "O3–Hf1 2.355 → 2.273", "O13–Hf4 2.156 → 2.232"], "columns": "atom | place at x = 0, in Å from the defect's middle | move to x = 1, in Å | moments at x = 0 and 1, in μB | Bader charges likewise", "nearest_atoms": ["N1 | 0.02 0.50 -0.34 | -0.01 0.02 0.05 | 0.04 0.00 | 0.12 0.10", "N2 | -0.02 -0.50 0.34 | 0.01 0.05 0.07 | 0.04 0.00 | 0.03 0.03", "O1 | -0.71 -0.61 1.42 | -0.01 0.04 0.06 | 0.02 0.00 | -0.78 -0.79", "O2 | -0.66 1.55 0.09 | -0.02 0.04 0.03 | 0.02 0.00 | -0.83 -0.85", "Hf1 | 1.05 -2.35 0.41 | -0.01 0.04 -0.07 | 0.01 0.00 | 2.73 2.73", "O3 | 0.21 -1.58 -1.65 | 0.08 -0.05 -0.04 | 0.73 0.00 | -0.87 -1.35", "Hf2 | 1.34 0.22 -2.20 | -0.07 -0.10 0.03 | 0.01 0.00 | 2.77 2.77", "O4 | -0.40 1.32 -2.52 | -0.03 -0.03 0.02 | 0.00 0.00 | -1.34 -1.34", "O5 | 2.04 1.67 -0.73 | -0.01 -0.02 0.01 | 0.00 0.00 | -1.39 -1.39", "O6 | 1.81 -1.04 2.09 | 0.00 0.01 0.01 | 0.00 0.00 | -1.41 -1.40", "O7 | 2.43 -0.95 -0.53 | 0.04 0.00 0.01 | 0.00 0.00 | -1.40 -1.40", "O8 | -0.82 -3.10 0.18 | 0.00 0.03 0.02 | 0.01 0.00 | -1.35 -1.35", "Hf3 | -2.45 0.57 1.09 | 0.00 0.01 0.00 | 0.00 0.00 | 2.72 2.72", "Hf4 | -1.72 -2.53 -1.70 | 0.16 0.04 -0.02 | 0.00 0.00 | 2.77 2.77", "O9 | 0.54 -0.53 -4.01 | 0.03 0.07 -0.07 | 0.04 0.00 | -1.33 -1.35", "O10 | 2.39 1.66 -3.34 | -0.01 0.00 0.01 | 0.00 0.00 | -1.40 -1.40", "O11 | -0.41 -3.94 -2.40 | -0.06 -0.15 0.03 | 0.07 0.00 | -1.32 -1.35", "O12 | -3.18 -3.62 -0.68 | 0.03 0.02 -0.01 | 0.00 0.00 | -1.40 -1.41", "O13 | -2.76 -3.54 -3.30 | 0.02 0.02 -0.01 | 0.00 0.00 | -1.40 -1.41"]}, "curves_in_HSE06": {"columns": "x | Q in u½Å | the cell's energy in eV above its own minimum, of N_i–N_i(+3) | of N_i–N_i(+2). Brackets mark a point that the curve leaves out, as one charge's electrons are changing their state there or before it, and a dash one that wasn't obtained.", "points": ["-1.67 | -5.96 | 2.602 | 6.332", "-1.23 | -4.40 | 1.403 | 4.509", "-0.82 | -2.91 | 0.606 | 3.032", "-0.41 | -1.45 | 0.148 | 1.852", "0.00 | 0.00 | 0.000 | 0.951", "0.25 | 0.89 | 0.053 | 0.541", "0.50 | 1.78 | 0.207 | 0.243", "0.75 | 2.68 | 0.441 | 0.061", "1.00 | 3.57 | (0.662) | 0.000", "1.38 | 4.92 | (0.837) | 0.145", "1.77 | 6.31 | – | 0.608", "2.15 | 7.69 | – | 1.409", "2.55 | 9.12 | – | 2.611"]}, "host_crystal": {"primitive_cell_Å": ["5.1136 0.0000 -0.0068", "0.0000 5.1816 0.0000", "-0.8647 0.0000 5.2237"], "supercell_matrix": [[-1, 2, -1], [1, 2, 1], [2, -1, -1]], "nearest_image_Å": 12.4, "means_over_directions_in_r²SCAN": {"optical_permittivity": 4.55, "static_permittivity": 17.6, "mean_longitudinal_optical_phonon_meV": 83}, "masses_of_one_band_and_valley_in_HSE06": {"electron": {"density_of_states": 1.6, "harmonic_mean": 1.3}, "hole": {"density_of_states": 3.1, "harmonic_mean": 2.7}}}, "notes_on_the_results": {"notes_with_values_in_HSE06_unless_they_name_another_method": ["N_i–N_i(+3) is never the lowest charge (a negative U), by at least 0.74 eV: +4 and +2 are equal at 1.03 eV from the valence band's edge.", "In r²SCAN the level lies outside the gap, so one of the two charges would give up its carrier to a band.", "With no defect, this host traps two holes in HSE06 as an O–O bond, and this level is little deeper than that, if at all. "]}, "run_times": ["HSE06 relaxation and search for lower electronic states in our DFT code, 3 runs (146 atoms): 29 to 36 s each on one H100.", "HSE06 in our DFT code: both charges' relaxations, the points of both curves, and the searches for lower electronic states (146 atoms): 244 s on one H100.", "HSE06 relaxation of the perfect supercell, and band edges in the primitive cell, in our DFT code (144 atoms): 19 s on one H200.", "HSE06 electron–phonon couplings with the band edges in our DFT code (146 atoms): 119 s on one H100.", "DD-r²SCAN in our DFT code: both charges' relaxations, the points of both curves, and the searches for lower electronic states (146 atoms): 303 s on one H100.", "DD-r²SCAN relaxation of the perfect supercell, and band edges in the primitive cell, in our DFT code (144 atoms): 17 s on one H200.", "HISS in our DFT code: both charges' relaxations, the points of both curves, and the searches for lower electronic states (146 atoms): 295 s on one H100.", "HISS relaxation of the perfect supercell, and band edges in the primitive cell, in our DFT code (144 atoms): 49 s on one H200.", "r²SCAN in our DFT code: both charges' relaxations, the points of both curves, and the searches for lower electronic states (146 atoms): 1,731 s on 32 vCPUs (AMD EPYC 9755).", "r²SCAN relaxation of the perfect supercell, and band edges in the primitive cell, in our DFT code (144 atoms): 20 s on 32 vCPUs (AMD EPYC)."]}